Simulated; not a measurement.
{"formula": "In3PO4", "space_group": "P6_3", "property": "lattice thermal conductivity", "of": {"temperature_K": 600}, "method": {"name": "the phonons' Boltzmann equation with three-phonon, four-phonon and isotope scattering, and wave-like tunnelling between branches, on forces from r²SCAN", "program": "The DFT code, phono3py 4.13 and FourPhonon 1.3, with our own scripts for the force constants", "known_error": "In our tests near 300 K, some in PBEsol, crystals that were too anharmonic for this method or had imaginary modes came out at 0.3 to 4 times the measured value."}, "notes": ["The crystal is taken as perfectly ordered, and any mixing of its elements on one kind of site, as in a solid solution, would usually lower the conductivity, and greatly if their masses differ widely.", "Wavevectors q are in the reciprocal axes of the conventional cell.", "The remaining notes are on the crystal's structure and ground state.", "The gap of an oxide of Zn, Cd, In or tetravalent Sn in r²SCAN is often half the real one."], "caution": "Some of these results are doubtful; see the notes after them.", "structure": {"cell": {"a": 8.324, "c": 4.835}, "sites": [["In", "6c", 0.0871, 0.351, 0], ["P", "2b", "1/3", "2/3", 0.5107], ["O", "2b", "1/3", "2/3", 0.1896], ["O", "6c", 0.1319, 0.5513, 0.6177]], "relaxed_in": "r²SCAN", "starting_structure": "a calculated one, made by putting other elements into a structure from the Materials Project or the Crystallography Open Database and relaxing it with the learned potential PET-OMat"}, "values": {"conductivity_W_per_m_K": null}, "ground_state": {"method": "r²SCAN", "program": "dft", "energy_above_hull_meV_per_atom": 51, "magnetic_order": "none"}, "notes_on_the_results": {"notes": ["The conductivity isn't settled, since at 600 K the calculated widths of its phonons are on average 32.0% of their frequencies, counting none as over 100%, and we trust this perturbation theory only up to 8%. Without four-phonon scattering, whose calculated rates are unsure once they are so high, the mean width would be 16.0%. The fitted force constants give no imaginary phonon.", "The solution itself came to 0.49 W/(m K), as a mean over directions. That and the figures below may be far off, and count as no values. In our tests, crystals that were too anharmonic mostly came out at 0.4 to 0.9 times their measured conductivities, but CuI at 4 times. The force constants were fitted to the forces in 86 randomly displaced supercells, with Born charges found by perturbation theory with r²SCAN.", "By direction, the solution came to 0.46 W/(m K) in the plane of a and b, and 0.56 along c.", "The heat capacity is 2.09 MJ/(m³ K). In displacements as large as classical thermal motion's, the cubic forces are 22% of the harmonic ones. The strongest bonds set that figure, which says little of a loosely held atom. Over all the modes, most of which carry little heat, the phonons' widths are on average 32.0% of their frequencies, and would be 16.0% without four-phonon scattering. Four-phonon collisions make 35% of the scattering of those that carry the heat.", "Half of the heat is carried by phonons below 22 cm⁻¹, and nine tenths below 407, in a spectrum that reaches 1010 and whose widest gap runs from 568 to 909. Half is carried by free paths of over 5.7 nm, in modes that hold 0.25% of the heat capacity. Half is carried by phonons that are faster than 1.6 km/s, and half by those that live longer than 2.5 ps. These medians follow whichever modes still carry the heat, so more scattering can raise them.", "By frequency, in steps of 100 cm⁻¹ from zero, the shares of the heat are 82, 4, 2, 0, 1 and 8%, with 2% above 600. By branch, counted from the lowest at each wavevector, the first 6 carry 25, 22, 29, 1, 1 and 1%, and the other 42 together 22%.", "These are the 8 modes with the largest shares of the heat on this mesh of 539 wavevectors, each with its number of equivalent wavevectors, its frequency, speed and lifetime, and their joint share: branch 3 at q = (1/7, 0, 0), ×6, 17 cm⁻¹, 2.5 km/s, 7.0 ps, 10.0%; branch 3 at q = (1/7, 0, 1/11), ×12, 26 cm⁻¹, 2.8 km/s, 2.7 ps, 8.4%; branch 3 at q = (0, 0, 1/11), ×2, 19 cm⁻¹, 3.0 km/s, 9.8 ps, 7.3%; branch 1 at q = (1/7, 0, 1/11), ×12, 15 cm⁻¹, 1.6 km/s, 6.0 ps, 6.0%; branch 1 at q = (1/7, 0, 0), ×6, 11 cm⁻¹, 1.5 km/s, 11 ps, 5.9%; branch 2 at q = (1/7, 0, 0), ×6, 13 cm⁻¹, 1.9 km/s, 6.2 ps, 5.5%; branch 2 at q = (1/7, 0, 1/11), ×12, 16 cm⁻¹, 1.6 km/s, 4.4 ps, 4.9%; branch 2 at q = (0, 0, 1/11), ×2, 13 cm⁻¹, 1.9 km/s, 7.2 ps, 2.2%. The modes nearest Γ also stand for the longer waves that the mesh misses, so their shares, and those of the lowest frequencies, depend on the mesh. The four-phonon rates are sampled at random, so the lifetime and share of a mode that is scattered mostly that way can be far off.", "It would be 17% higher without four-phonon scattering, the same with one isotope of each element, and the same by relaxation times. Tunnelling between modes gives 75% of it, or 0.37 W/(m K), which is left out of the shares of the heat above. Our own correction for the longest sound waves, which phono3py's mesh samples poorly, gives 5% of the conductivity. In grains of 100 nm, whose walls scatter every phonon, it is 0.48 W/(m K), or 98% as much. That includes 0.37 W/(m K) of tunnelling, which was calculated again with the walls' scattering added to the modes' widths. Of the heat in those grains, tunnelling aside, half is carried below 24 cm⁻¹ and nine tenths below 537, and the lowest three branches carry 74%. With tunnelling, the conductivity within such a grain is 0.45 W/(m K) along a, 0.45 along b and 0.54 along c. Tunnelling isn't calculated again for the mean values without four-phonon scattering and with one isotope of each element, but is held at 0.37 W/(m K).", "By the fitted force constants, the lowest optical mode at Γ is 40 cm⁻¹, with 94% of its kinetic energy on In; and the lowest mode of the waves that double the cell, at M, is 22 cm⁻¹, moving the atoms mostly perpendicular to c, with 82% of its kinetic energy on In and 12% on O. Under 40 cm⁻¹ the fit can be off by tens of cm⁻¹, and can hide a weak instability. A mode can be low because its atoms are heavy, so these shares needn't show which atom is held most loosely.", "At 600 K its phonons are strongly damped. Heat then also shifts their frequencies, which is left out, and can change the value by a third or more.", "A separate calculation of its harmonic spectrum, by frozen waves, found no imaginary mode at its own wavevectors."]}, "run_times": {"this_property": ["Drawing of randomly displaced supercells: 2 s on 4 vCPUs (AMD EPYC).", "r²SCAN single point, 90 runs: from 7 s (48 atoms, 2×2×2 k-mesh) to 32 s (80 atoms, 2×2×2 k-mesh) on 16 vCPUs (AMD EPYC), summing to 24 min.", "r²SCAN DFPT permittivity and Born charges with their ground state (16 atoms, 96 k-points, further k-points of its own for the field's response): 44 s on 16 vCPUs (AMD EPYC).", "phono3py and FourPhonon, phonon Boltzmann transport with three-phonon scattering and randomly sampled four-phonon processes, after a fit of force constants to given forces (16 atoms, 539 three-phonon q-points): 3.1 min on 16 vCPUs (AMD EPYC).", "Together these used 7.5 vCPU-hours."]}}